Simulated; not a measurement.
{"material": "an amorphous solid of 65.0% SiO₂, 5.0% B₂O₃, 17.6% K₂O, 7.5% CaO, 4.9% MgO by moles", "nominal_atomic_percent": {"B": 3.36, "Ca": 2.52, "K": 11.83, "Mg": 1.65, "O": 58.8, "Si": 21.84}, "how_its_cells_were_made": "The learned potential PET-MAD-S 1.6 cooled 6 melts of about 101 atoms (starting temperature 3700 to 4400 K) at 100 to 120 K/ps, with its pressure corrected to DFT's, to 45% of their starting temperature, and then to 300 K in a few ps. VASP, in r²SCAN+rVV10 without spin, then relaxed each glass's atoms and volume at 0 K. Springs kept the hot anions from pairing. So fast a quench leaves more disorder than a real glass has, and the composition may really crystallise or unmix.", "caution": "Some of these results are doubtful; see the notes after them.", "cell": "Number 3 of 6. One cell's values scatter about the glass's.", "atoms_in_the_cell": {"B": 3, "Ca": 3, "K": 13, "Mg": 2, "O": 60, "Si": 22}, "structure": {"method": "A learned potential's quench, last relaxed in r²SCAN+rVV10 by our DFT code.", "cubic_cell_side_angstrom": 11.585, "positions_angstrom": {"B": [[0.16, 2.27, 2.72], [4.91, 10.64, 0.05], [8.22, 1.33, 7.62]], "Ca": [[6.44, 9.38, 3.16], [0.97, 8.14, 0.8], [4.21, 6.68, 3.75]], "K": [[1.82, 4.55, 7.92], [10.91, 4.83, 4.44], [4.45, 0.84, 8.84], [2.52, 11.31, 2.54], [1.9, 0.25, 7.04], [4.99, 6.36, 7.39], [9.59, 2.42, 11.51], [8.6, 4.86, 7.21], [2.27, 3.65, 0.36], [10.88, 5.66, 10.5], [8.1, 1.61, 3.57], [8.66, 6.59, 2.35], [3.08, 3.48, 4.68]], "Mg": [[10.05, 9.67, 1.44], [5.15, 4.0, 9.44]], "O": [[1.73, 9.78, 10.91], [11.04, 0.5, 5.94], [2.45, 8.65, 5.95], [9.28, 10.15, 5.62], [9.17, 2.08, 7.0], [4.81, 9.02, 7.03], [2.66, 6.02, 5.53], [4.54, 0.38, 0.11], [5.87, 7.37, 2.19], [8.6, 0.21, 8.31], [3.03, 7.87, 9.59], [6.89, 3.3, 5.52], [4.69, 8.74, 4.43], [1.7, 6.32, 11.3], [4.82, 2.68, 1.42], [6.92, 1.18, 0.98], [10.88, 8.3, 2.52], [8.39, 10.62, 1.77], [5.63, 2.47, 10.52], [10.97, 10.42, 9.94], [4.93, 1.59, 5.8], [3.75, 10.93, 5.46], [8.64, 4.92, 0.03], [10.51, 2.45, 2.56], [9.75, 7.67, 6.43], [0.7, 7.03, 7.1], [6.44, 10.33, 8.67], [6.91, 1.71, 7.59], [6.04, 10.25, 0.78], [3.96, 4.85, 2.48], [0.55, 7.42, 4.62], [5.04, 3.58, 7.53], [11.45, 9.61, 6.95], [2.99, 10.41, 8.64], [8.06, 8.29, 4.26], [6.89, 7.01, 11.3], [5.66, 0.03, 3.63], [6.84, 4.99, 9.54], [7.42, 8.68, 6.84], [5.9, 5.06, 0.67], [10.23, 8.4, 11.45], [1.87, 8.77, 2.78], [6.5, 3.95, 3.01], [4.15, 7.04, 0.2], [8.42, 5.09, 4.49], [4.28, 9.72, 10.92], [10.8, 7.91, 8.92], [0.09, 10.08, 4.38], [0.01, 10.74, 0.95], [8.72, 9.31, 9.35], [11.51, 3.15, 6.3], [2.28, 2.22, 8.87], [0.93, 0.84, 10.69], [6.31, 10.95, 6.09], [5.72, 5.6, 4.97], [0.17, 3.31, 10.2], [11.38, 1.41, 8.37], [7.86, 11.31, 10.76], [1.42, 2.2, 2.86], [3.72, 5.29, 9.79]], "Si": [[6.9, 4.64, 4.5], [3.12, 6.54, 10.58], [3.01, 9.48, 9.87], [0.84, 2.03, 9.51], [7.3, 5.41, 11.0], [5.5, 1.72, 0.31], [5.63, 6.81, 0.74], [10.18, 9.01, 9.98], [11.05, 8.08, 7.33], [7.37, 11.21, 0.72], [6.25, 9.73, 7.16], [10.85, 10.51, 5.71], [7.91, 10.69, 9.27], [3.9, 9.3, 5.68], [5.19, 0.11, 5.13], [0.48, 8.67, 3.56], [1.68, 7.22, 5.78], [10.83, 1.86, 6.91], [8.6, 8.63, 5.68], [0.51, 10.92, 11.03], [5.27, 4.14, 1.98], [5.92, 2.63, 6.63]]}}, "density": {"method": "The volume that VASP's r²SCAN+rVV10 gave after the learned potential's quench.", "known_error": "It was 4% from the measured density (root mean square) in 45 oxide glasses and dense films.", "g_per_cm3": 2.44}, "thermal_conductivity": {"method": "Calculated by the harmonic theory of Allen and Feldman, in r²SCAN+rVV10 without spin, by our plane-wave PAW DFT code. That relaxed the cell's atoms again at its volume, to 0.003 eV/Å, and found its force constants by perturbation theory, at 500 eV and Γ. They were interpolated to 4×4×4 wavevectors, with the long-ranged forces of the Born charges. A mode's diffusivity sums its couplings to the others by the heat flux, and we gave that sum's delta function a Gaussian's standard deviation of 1.2 meV, which is four spacings of the lower half of the modes. The modes have Bose–Einstein statistics, and the structure is frozen at every temperature. Anharmonicity, the long free paths of sound waves, any electrons' heat and a film's interfaces are left out.", "known_error": "It usually reads low, and it failed its check on films. For about 55 bulk oxide glasses at room temperature, it gave a median 0.8 of the measured value, and 0.65 to 1.1 for eight in ten. About a quarter of those were measured as diffusivities, which we multiplied by our own heat capacities. For 19 oxide and nitride films the median was 0.8 too, but that range was 0.5 to 1.6, and it predicted the changes between one laboratory's films no better than assuming none. In–Zn and In–Ga–Zn oxides read 0.45 to 0.75, and no oxide of Hf or Zr could be checked. Other temperatures are nearly unchecked, and the cold values can be much lower still, as Si₃N₄'s was at 100 K.", "at_300_k_w_per_m_k": 0.584, "along_x_y_and_z_at_300_k_w_per_m_k": [0.624, 0.552, 0.575], "by_temperature_w_per_m_k": {"100 K": 0.348, "150 K": 0.444, "200 K": 0.507, "250 K": 0.551, "300 K": 0.584, "400 K": 0.629, "500 K": 0.658, "600 K": 0.676}}, "dielectric_response": {"method": "Perturbation theory in r²SCAN+rVV10 by our DFT code, on a shifted 2×2×2 mesh, with the ions' part from the harmonic modes at Γ. One soft mode can dominate that part in a cell.", "known_error": "These weren't themselves checked against measurements. In 356 oxide cells both constants were a median 2% above those of a method in VASP, whose static constant erred by about 25% against measured oxides. That one was 1.6 to 1.8 times too high for five of nine films with much La or Zr, and only 0.4 to 0.6 of the four highest measured constants, those of Nb₂O₅, SrTa₂O₆, LaLuO₃ and a bismuth borate.", "electronic_dielectric_constant": 2.32, "static_dielectric_constant": 6.97, "mean_born_charges_e": {"B": 1.86, "Ca": 2.24, "K": 1.18, "Mg": 1.92, "O": -1.62, "Si": 2.98}}, "notes_on_the_results": {"caution": ["In this cell, as last relaxed in r²SCAN+rVV10 by our DFT code, boron has only two neighbours within 2 Å at 1 of 3 sites. The learned potential's fast quench often leaves such atoms, which a real glass needn't have. In r²SCAN+rVV10, cells with them typically have a harmonic mode at 1,800 to 2,100 cm⁻¹, which cells without them lack."]}, "run_times": ["r²SCAN+rVV10 relaxation, perturbation theory with a field and Allen–Feldman sums in our DFT code (103 atoms): 542 s on 16 vCPUs (AMD EPYC)."]}